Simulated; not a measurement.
{"formula": "Rh2S3", "space_group": "Pbcn", "property": "relaxed structure and ground state", "method": {"name": "r²SCANh", "program": "dft", "in_general": "The crystal is relaxed with density functional theory in a plane-wave PAW code, using r²SCANh, a hybrid of r²SCAN with a tenth of exact exchange, with spin. DFT starts from a learned potential's guess (PET-MAD or PET-OMat) where that lies near the starting structure, and from the starting structure too where the guess goes far. A few collinear magnetic orders are tried wherever a moment survives, and the relaxation keeps the starting symmetry unless such an order lowers it. All this is at 0 K, for perfectly ordered crystals, without zero-point energy, spin–orbit coupling, a Hubbard U or long-range dispersion forces. Here r²SCAN relaxes each crystal first and searches its magnetic orders. r²SCANh then relaxes it again on a coarser k-mesh, and its energy is corrected to the usual mesh by the change that r²SCAN shows between the two. That leaves an error of about 2 meV per atom in an insulator, and up to 20 in a metal. Where both functionals give a crystal no moments and a gap of over 0.15 eV, and r²SCAN shows that the coarser mesh displaces its structure, that is corrected in the same way."}, "values": {"volume_Å3_per_atom": 15.61, "density_g_per_cm3": 6.43, "formation_energy_eV_per_atom": -0.707, "band_gap_eV": 1.1, "least_direct_gap_eV": 1.1, "magnetic_order": "none"}, "structure": {"cell": {"a": 8.483, "b": 5.984, "c": 6.149}, "sites": [["Rh", "8d", 0.1059, 0.2488, 0.0329], ["S", "4c", 0, 0.5481, 0.25], ["S", "8d", 0.1512, 0.1091, 0.393]], "relaxed_in": "r²SCANh", "starting_structure": "a measured one from the Crystallography Open Database", "before_relaxation": {"space_group": "Pbcn", "cell": {"a": 8.462, "b": 5.985, "c": 6.138}, "sites": [["Rh", "8d", 0.1065, 0.2483, 0.0338], ["S", "4c", 0, 0.5475, 0.25], ["S", "8d", 0.1518, 0.1094, 0.393]]}}, "measured": ["Measured at an unlisted temperature: a = 8.462 Å, b = 5.985 Å and c = 6.138 Å (Parthé et al., Acta Crystallographica, 1967; COD 9007492). The relaxed volume is 0.4% larger. In the measured cell, the relaxed fractional coordinates put every atom within 0.01 Å of its measured place."], "notes_on_the_results": {"notes": ["Relaxed Rh₂S₃: space group Pbcn, 20 atoms in the primitive cell, 15.61 Å³ per atom, 6.43 g/cm³", "Neighbours: Rh has 6 S at 2.30 to 2.41 Å [RhS₆ octahedron, angles 79 to 109°]. S1 has 4 Rh (2 at 2.30 and 2 at 2.41 Å). S2 has 4 Rh at 2.34 to 2.40 Å. The shortest Rh–Rh distance is 3.22 Å.", "Formation energy: −0.707 eV per atom, from fcc Rh (space group Fm-3m) and orthorhombic S₈ (space group Fddd).", "Magnetism: no moments. No lower state with moments came from a search in r²SCAN, or from a start with high spins in r²SCANh.", "r²SCAN had relaxed the crystal to 15.75 Å³ per atom.", "Band gap (r²SCANh): 1.10 eV, direct, at Γ. On this structure r²SCAN's gap is 0.51 eV, and direct."]}, "run_times": {"this_calculation": ["r²SCAN single point, 3 runs (20 atoms): from 8 s (36 k-points) to 43 s (36 k-points, spin-polarised) on 4 vCPUs, summing to 72 s.", "r²SCAN single point, 2 runs (20 atoms, 192 k-points): 7 to 13 s each on 16 vCPUs.", "r²SCAN relaxation (20 atoms, 72 k-points, 7 steps): 38 s on 16 vCPUs (Intel Xeon).", "r²SCANh single point, 5 runs (20 atoms): from 63 s (36 k-points) to 3.0 min (36 k-points, spin-polarised) on 16 vCPUs, summing to 9.6 min.", "PBEsol+U single point (20 atoms, 8 k-points, spin-polarised): 9 s on 4 vCPUs (Intel Xeon).", "r²SCANh relaxation (20 atoms, 36 k-points, 5 steps): 4.3 min on 16 vCPUs (AMD EPYC).", "r²SCAN single point with band energies (20 atoms, 72 k-points, bands at 107 k-points): 13 s on 16 vCPUs (AMD EPYC).", "r²SCAN single point with band energies (20 atoms, 72 k-points, bands at 11 k-points): 15 s on 4 vCPUs (AMD EPYC).", "r²SCANh single point with band energies (20 atoms, 64 k-points, bands at 1 k-point): 3.6 min on 16 vCPUs (Intel Xeon).", "Together these used 5.1 vCPU-hours."]}}